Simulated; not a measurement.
{"formula": "CaBi2MnO6", "space_group": "R3", "property": "Bader charges", "method": {"name": "r²SCAN+U (U = 1.7 eV on Mn), with Bader's analysis of the density", "program": "our DFT code", "known_error": "In our tests on over 100 crystals, our DFT code's and VASP's mean charges of an element differed by 0.01 e in the median, and by about 0.3 e at most, in perchlorates, where our DFT code's match a calculation with all the electrons."}, "notes": ["A Bader charge is not an oxidation state: in a salt it's usually smaller, and in an alloy it also counts how the atoms share the space.", "Our own script averages the atoms' charges, and gives any maximum of the density on a bond between two like atoms of a non-metal or metalloid to those atoms.", "The values leave out spin–orbit coupling.", "The remaining notes are on the crystal's structure and ground state.", "In our tests on oxides, the gap in r²SCAN with a U missed measured ones by 0.5 eV on average, and was about as often too wide as too narrow.", "With spin–orbit coupling a gap in r²SCAN+U is usually too narrow, so it needn't be nearer the real one than the gap without.", "r²SCAN+U can choose the wrong magnetic order, or give one to a crystal that really has none."], "structure": {"cell": {"a": 5.716, "c": 14.227}, "sites": [["Ca", "3a", 0, 0, 0], ["Bi", "3a", 0, 0, 0.2208], ["Bi", "3a", 0, 0, 0.7238], ["Mn", "3a", 0, 0, 0.5131], ["O", "9b", 0.0482, 0.77, 0.5992], ["O", "9b", 0.0914, 0.3421, 0.1113]], "relaxed_in": "r²SCAN+U (U = 1.7 eV on Mn)", "starting_structure": "a calculated one from the Alexandria database"}, "values": {"mean_charges_e": {"Ca": 1.56, "Bi": 1.9, "Mn": 2.01, "O": -1.23}, "mean_basin_volumes_Å3": {"Ca": 10.9, "Bi": 18.8, "Mn": 6.9, "O": 13.1}}, "ground_state": {"method": "r²SCAN+U", "program": "our DFT code", "energy_above_hull_meV_per_atom": 68, "magnetic_order": "antiferromagnetic"}, "run_times": {"this_property": ["Our DFT code, r²SCAN+U single point with Bader charges (20 atoms, 162 k-points, spin-polarised): 1.7 min on 16 vCPUs (AMD EPYC)."]}}